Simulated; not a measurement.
{"formula": "Ca2Ge3O8", "space_group": "C2/m", "property": "large polarons", "method": {"name": "r²SCAN, by Fröhlich's model and Feynman's solution of it, from the band masses, the Born charges and the vibrations at Γ", "program": "dft", "known_error": "In our tests on six simple semiconductors and halides, the electrons' coupling lay within 20% of the value that follows from measurements in five (listed by Devreese, arXiv:cond-mat/0004497) and was half of it in CuCl (whose measured phonon we took from memory), and holes, edges of d or f bands and compounds of Pb, Bi or Po weren't tested."}, "notes": ["Masses are in electron masses, at the polar phonons' energy from each band edge, and α is the Fröhlich coupling. The model leaves out short-range forces, which can trap a carrier whatever its α.", "Here k is in the reciprocal vectors of the cell that is given.", "The remaining notes are on the crystal's structure and ground state.", "The gap in r²SCAN is typically 20 to 30% too narrow, by our tests."], "values": {"electron_frohlich_coupling": 1.67, "electron_polaron_binding_meV": 129, "electron_polaron_mass_m_e": 0.54, "hole_frohlich_coupling": null, "hole_polaron_binding_meV": null, "hole_polaron_mass_m_e": null, "mean_longitudinal_polar_phonon_meV": 76}, "structure": {"cell": {"a": 11.143, "b": 5.88, "c": 4.92, "beta": 110.17}, "sites": [["Ca", "4i", 0.2771, 0, 0.8354], ["Ge", "2a", 0, 0, 0], ["Ge", "4h", 0, 0.2642, 0.5], ["O", "4i", 0.0972, 0, 0.4031], ["O", "4i", 0.3948, 0, 0.5387], ["O", "8j", 0.0983, 0.2205, 0.8899]], "relaxed_in": "r²SCAN", "starting_structure": "a calculated one from the Open Quantum Materials Database"}, "ground_state": {"method": "r²SCAN", "program": "dft", "energy_above_hull_meV_per_atom": 18, "magnetic_order": "none"}, "notes_on_the_results": {"notes": ["ε∞ is 3.40 and ε₀ is 10.2, and 1/ε∞ − 1/ε₀, as a mean over directions, is 0.196. The longitudinal polar modes that screen most lie between 51 and 92 meV.", "Electrons, at Γ: the conductivity mass is 0.39, and α uses ⟨√m⟩² = 0.40. Summed over the polar modes, α is 1.67, and with a mean phonon of 75 meV the length √(ħ/2mω) is 11.3 Å. The polaron is bound by 129 meV, and its mass is 0.54.", "Holes, at the zone-boundary point k = (1, 0, −0.5): the conductivity mass is 2.7, and α uses ⟨√m⟩² = 3.3. Summed over the polar modes, α is 4.78, and with a mean phonon of 76 meV the length √(ħ/2mω) is 3.9 Å. The polaron is bound by 390 meV, and its mass is 20. With the band's anisotropy, the coupling is taken to add to the polaron's mass as α = 6.14 would in a round band. By direction and band, the masses run from about 1.6 to 18 or more, so one mass stands for them only roughly. The polaron's mass is unsure, since at so strong a coupling it rises steeply with any error in α, and the carrier may trap itself. None of these numbers for the holes counts as a value, since in r²SCAN another valley at a point near k = (0.02, 0.5, 0.24), or a flat stretch of the band, lies within 0.05 eV of their edge, and the model leaves that out."]}, "run_times": {"this_property": ["r²SCAN DFPT Γ-point phonons, permittivity and Born charges with their ground state (13 atoms, 60 k-points, 60-point k-mesh for the density and further k-points of its own for the field's response): 46 s on 4 vCPUs (Intel Xeon 6975P-C).", "r²SCAN single point with band energies, 2 runs (13 atoms, 60 k-points, bands at 105 k-points): 7 to 8 s each on 16 vCPUs (AMD EPYC).", "r²SCAN single point with band energies, 3 runs (13 atoms, 60 k-points): from 12 s to 15 s (both of those: bands at 41 k-points) on 4 vCPUs (Intel Xeon), summing to 41 s.", "Together these used 9.8 vCPU-minutes."]}}